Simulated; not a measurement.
{"formula": "BaPbOS", "space_group": "Pca2_1", "property": "orbital make-up of the electronic states", "method": {"name": "r²SCAN+rVV10, with Löwdin's projections of the states", "program": "our DFT code", "known_error": "In our tests on 61 crystals, our DFT code and VASP agreed within 0.05 eV on a centre and 1 point on a share nine times in ten, but another choice of orbitals often changes a share by 10 to 60% of itself, and typically moves a centre by 0.1 eV, or by 0.3 for an early metal's d and 0.7 for a metal's p."}, "notes": ["Our DFT code projects the states on free atoms' orbitals, made orthogonal by Löwdin's method, and our own script averages over energy, so counts and shares are approximate.", "A shell's centre is the mean energy of the middle 80% of its filled states, over all its element's atoms, and its marks are the means around their 10% and 90% points. Its count includes its share of the bonds, so a formally empty shell has one too.", "What a shell has below the lowest energy that is counted, as in the 2s bands of N, O and F, is left out, so its count can be short.", "Energies are from the valence-band top, and states are counted down to −12 eV, or −17 for Ba 5p and Pb 6s. A shell may have gaps between its marks, so its centre is a mean and needn't be a level. Weight in a distant band can pull a mark far out, and the centre too.", "The shares of the highest filled and the lowest empty state are means over any states that are degenerate with them. Those within 0.3 eV can differ, since a flatter band nearby can outweigh that state.", "The rest of the states lies in shells that aren't named, such as most elements' outer s, or in no orbital, as between the atoms. Most metals' empty p shells aren't projected on, so their neighbours' counts and shares take in part of that weight.", "The empty d shell of Ba is projected on for the shares, and not for the counts.", "The d shell of Ba is wide enough to take in part of the neighbours' states, so its weight in the filled states can be too high.", "These states are calculated without spin–orbit coupling, which would split Ba 5p and Pb 6p.", "The remaining notes are on the crystal's structure and ground state.", "The gap in r²SCAN+rVV10 is typically 20 to 30% too narrow, by our tests.", "With spin–orbit coupling a gap in r²SCAN+rVV10 is usually too narrow, so it needn't be nearer the real one than the gap without."], "values": {"filled_shells": {"Ba 5p": {"electrons_per_atom": 5.9, "centre_eV": -11.48, "lower_mark_eV": -12.2, "upper_mark_eV": -10.8}, "Pb 6s": {"electrons_per_atom": 1.8, "centre_eV": -6.56, "lower_mark_eV": -9.4, "upper_mark_eV": -1.2}, "Pb 6p": {"electrons_per_atom": 1.5, "centre_eV": -2.3, "lower_mark_eV": -5.8, "upper_mark_eV": -0.8}, "O 2p": {"electrons_per_atom": 5.2, "centre_eV": -1.73, "lower_mark_eV": -3.6, "upper_mark_eV": -0.8}, "S 3p": {"electrons_per_atom": 4.9, "centre_eV": -1.59, "lower_mark_eV": -3.9, "upper_mark_eV": -0.4}}, "shares_within_0.3_eV_of_the_valence_band_top_percent": {"S 3p": 57, "O 2p": 19, "Pb 6p": 9, "Pb 6s": 8, "Ba 5d": 4, "the rest": 4}, "shares_within_0.3_eV_of_the_conduction_band_bottom_percent": {"Pb 6p": 50, "Ba 5d": 15, "S 3p": 14, "O 2p": 6, "Pb 6s": 1, "the rest": 12}, "shares_of_the_highest_filled_state_percent": {"S 3p": 57, "O 2p": 19, "Pb 6s": 9, "Pb 6p": 9, "Ba 5d": 3, "the rest": 2}, "shares_of_the_lowest_empty_state_percent": {"Pb 6p": 44, "Ba 5d": 19, "S 3p": 16, "O 2p": 9, "the rest": 12}}, "structure": {"cell": {"a": 7.507, "b": 7.658, "c": 7.326}, "sites": [["Ba", "4a", 0.079, 0.1028, 0], ["Pb", "4a", 0.049, 0.6043, 0.0828], ["O", "4a", 0.1166, 0.1749, 0.6363], ["S", "4a", 0.2091, 0.7626, 0.7986]], "relaxed_in": "r²SCAN+rVV10", "starting_structure": "a calculated one from the Open Quantum Materials Database"}, "ground_state": {"method": "r²SCAN+rVV10", "program": "our DFT code", "energy_above_hull_meV_per_atom": 73, "magnetic_order": "none"}, "notes_on_the_results": {"notes": ["The highest energy at which Ba 5p holds most of the states is −10.87 eV, with no empty range between that and the next filled states."]}, "run_times": {"this_property": ["Our DFT code, r²SCAN+rVV10 single point with density of states, 2 runs (16 atoms, 4×4×4 k-mesh, 8×8×8 k-mesh for the density of states): 90 s to 1.7 min each on 16 vCPUs (Intel Xeon).", "Of these, the runs added for the analysis of the shells (methods run: r²SCAN+rVV10) used 27 vCPU-minutes.", "Of these, the runs added for the analysis of the band edges (methods run: r²SCAN+rVV10) used 24 vCPU-minutes.", "A calculation may also rest on runs that weren't added for it."]}}